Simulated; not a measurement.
{"material": "amorphous SiO₂/largely crystalline HfO₂ with an oxide layer of 75% Ag and 25% Be", "family": "dipole layers between amorphous silica and largely crystalline hafnia", "design": {"dopant": "Be", "codopant": "Ag", "share": 75}, "added_cations_1e14_per_cm2": {"Ag": 5.44, "Be": 1.81}, "method": "Learned potentials made this structure. NEP89 quenched the two films, and PET-MAD relaxed them, and then, with every mass set to 25 u, melted the middle of the stack at 5000 K, held it at 3200 K for 4.5 ps, cooled it to 1400 K in 9 ps and then to 100 K, and relaxed it. r²SCAN at 500 eV (PAW, Γ point, dipole correction) then relaxed it for up to 12 steps, towards 0.12 eV/Å. Atoms tagged 0 stayed where the potentials put them, and those tagged 2 moved as one body. The undoped stacks' and crystalline oxides' values were calculated beforehand in the DFT code, with the same PAW files. A threshold shift is the vacuum step of a blank, which is the same stack with a layer of HfO₂, less this stack's.", "check_against_measurements": "This method missed its check: for six elements, differences between mean shifts were 0.32 V off, where 0.25 was allowed and predicting no change gives 0.44. That supports a large change's direction, and not its size. The other quantities are unchecked. No measured shift was compared for Ag. No measured shift was compared for Be.", "limits": "There is no silicon channel, gate metal or fixed charge, and the layer was put at the interface by hand. The potentials have no explicit long-range electrostatics. PET-MAD's energies favour large dipoles more than r²SCAN's do, so it probably exaggerates differences between layers. The slab's free faces can set its gap. The melt's height is fixed by an assumed volume for each oxide, which the added thickness mostly repeats.", "note": "This is one small glass. Its step scatters from glass to glass by 0.6 to 1.2 V, depending on the layer, so only the mean of many is a prediction. A state's shares are as the DFT code divides it among the atoms, and another division would give other shares.", "zero_of_the_shifts": "The blank only adds HfO₂ to HfO₂, which should shift nothing, yet its vacuum step lies 0.26 ± 0.05 V from that of the stack with no layer, for an unknown cause. So the zero of these shifts is unsure by about that much, and those from the blank were mostly more negative than the measured ones.", "threshold_shift_of_all_cells_V": {"mean": -0.872, "standard_error": 0.078, "cells": 122, "mean_from_the_stack_with_no_layer": -0.612}, "r2SCAN": {"vacuum_step_hafnia_less_silica_eV": 0.572, "slab_gap_eV": 2.149, "highest_filled_state_shares": {"O": 0.41, "Si": 0.0, "Hf": 0.02, "Ag": 0.56, "Be": 0.0}, "lowest_empty_state_shares": {"O": 0.44, "Si": 0.07, "Hf": 0.01, "Ag": 0.47, "Be": 0.0}, "threshold_shift_V": -1.588, "largest_force_left_eV_per_angstrom": 0.105, "dopants": {"Ag": {"effective_coordination_number": 2.97, "oxygen_bond_angstrom": 2.268, "share_of_its_oxygens_on_Si": 0.54, "share_of_its_oxygens_on_Hf": 0.54}, "Be": {"effective_coordination_number": 2.95, "oxygen_bond_angstrom": 1.552, "share_of_its_oxygens_on_Si": 0.0, "share_of_its_oxygens_on_Hf": 1.0}}, "Si_O_Si_bridges": 44, "oxygens_on_one_Si": 8, "O_O_bonds": 0}, "structure_from_the_learned_potentials": {"cell_angstrom": [10.5, 10.5, 28.0], "elements": "O Si O O O Si Si Si Si O O Si O O O O Si O O O O O O Si O Si O O O O O Si O O O O Si O O Si O O Si O Si Si O O O Si Si Si Si O Si Si O Si O O O Si Si O O O O O O O O O O Hf O O O Hf Hf Hf O O O Hf O O O O Hf Hf Hf Hf O Hf Hf O O O O O Hf Hf O O O Hf Hf Hf O O O O O O O Hf O O O O O O O Hf O O Hf Hf Hf O O Hf O O O O Hf O O O O O O Hf Ag O Ag O Ag O Be Be O Ag Ag O Ag", "tags": "1001110111111100000110001101011101111010101110000101000111010000011100012222111221212111111121221122212122212222111211122112121221112211221122121111111111111", "positions_angstrom": [[5.35, 0.469, 11.139], [4.524, 10.298, 5.689], [1.972, 4.996, 6.235], [3.093, 10.307, 9.722], [1.753, 3.74, 10.449], [4.565, 1.852, 11.446], [3.104, 3.962, 6.805], [9.78, 6.316, 11.886], [5.414, 9.372, 10.922], [1.301, 8.504, 9.952], [8.237, 6.415, 12.445], [1.676, 7.907, 13.283], [3.368, 1.565, 12.504], [7.475, 2.496, 9.756], [4.598, 0.019, 7.327], [3.506, 0.895, 5.026], [0.924, 6.164, 6.7], [7.426, 4.479, 6.082], [9.435, 8.549, 8.399], [10.176, 4.78, 11.675], [6.645, 8.625, 11.585], [1.912, 10.171, 6.63], [0.801, 6.593, 8.269], [9.848, 1.529, 6.033], [0.288, 7.133, 12.835], [6.977, 5.387, 12.224], [3.828, 8.836, 5.465], [8.484, 1.35, 11.952], [4.62, 3.964, 6.138], [10.045, 2.519, 10.23], [3.99, 8.607, 11.232], [0.112, 7.693, 9.23], [3.237, 8.404, 7.983], [7.22, 4.026, 17.197], [5.473, 6.016, 12.473], [3.719, 5.403, 10.693], [2.495, 9.2, 10.833], [7.57, 10.186, 7.282], [7.197, 4.293, 13.396], [2.565, 8.672, 6.509], [1.809, 9.258, 12.315], [9.697, 3.078, 6.44], [6.332, 2.93, 13.699], [3.28, 4.516, 13.144], [3.834, 5.746, 12.277], [2.15, 1.126, 5.909], [9.974, 0.565, 7.346], [9.91, 5.659, 6.316], [6.497, 2.114, 6.669], [3.218, 4.095, 9.853], [7.138, 0.727, 6.099], [8.696, 1.633, 10.42], [8.919, 4.444, 6.788], [8.658, 4.427, 8.406], [4.135, 9.626, 8.612], [7.343, 4.03, 9.307], [5.526, 9.148, 9.291], [0.426, 3.366, 11.31], [6.092, 4.233, 8.284], [2.941, 6.966, 12.834], [2.488, 2.455, 6.804], [8.942, 10.105, 8.164], [6.124, 3.7, 6.741], [1.508, 7.546, 6.026], [8.492, 1.073, 5.254], [7.114, 4.983, 10.624], [8.754, 0.203, 9.642], [9.707, 7.008, 10.396], [3.309, 4.565, 8.27], [6.03, 0.002, 5.153], [0.724, 1.404, 5.176], [4.121, 2.753, 10.153], [3.669, 2.722, 21.156], [5.419, 3.839, 21.438], [0.172, 5.249, 20.956], [5.412, 5.21, 22.907], [1.998, 2.644, 15.521], [7.182, 0.141, 18.801], [5.476, 2.773, 17.714], [7.172, 1.256, 22.547], [7.17, 10.499, 20.965], [0.375, 9.557, 17.07], [1.918, 10.459, 22.919], [3.229, 2.821, 14.048], [7.166, 7.973, 21.148], [5.582, 8.761, 15.554], [8.988, 9.25, 19.352], [5.099, 2.938, 14.777], [9.43, 1.625, 13.753], [3.592, 0.26, 18.838], [8.84, 2.778, 17.373], [2.173, 3.119, 17.577], [3.657, 5.25, 20.956], [0.241, 10.466, 18.863], [8.922, 3.837, 21.44], [8.916, 5.212, 22.908], [9.084, 1.223, 18.662], [5.668, 3.921, 19.326], [8.924, 10.46, 22.917], [5.419, 10.46, 22.92], [5.416, 9.09, 21.448], [5.2, 8.259, 17.369], [3.666, 10.498, 20.964], [1.932, 9.346, 19.325], [0.171, 2.722, 21.158], [3.662, 6.501, 22.541], [1.92, 3.84, 21.444], [0.113, 5.302, 18.814], [0.171, 0.0, 20.96], [0.165, 7.974, 21.151], [5.423, 2.402, 22.967], [1.912, 7.653, 22.971], [8.712, 6.611, 18.608], [1.792, 4.191, 19.28], [3.502, 9.502, 17.266], [3.67, 1.253, 22.547], [3.757, 1.742, 17.399], [7.347, 8.89, 17.593], [7.048, 1.459, 17.207], [1.922, 2.402, 22.974], [5.417, 7.65, 22.969], [8.888, 4.047, 19.264], [1.704, 8.19, 14.852], [7.164, 6.503, 22.536], [0.158, 3.858, 17.368], [7.162, 5.248, 20.952], [7.177, 5.264, 18.833], [8.917, 9.09, 21.444], [0.171, 1.251, 22.548], [9.539, 2.211, 15.636], [5.709, 6.348, 17.954], [1.917, 8.167, 16.878], [7.173, 2.724, 21.154], [8.912, 7.652, 22.968], [1.678, 1.398, 18.66], [5.462, 1.27, 19.137], [1.915, 9.09, 21.444], [3.665, 7.973, 21.157], [3.902, 4.246, 17.272], [3.586, 6.973, 16.975], [1.916, 5.21, 22.918], [8.92, 2.403, 22.974], [5.351, 9.297, 19.188], [0.165, 6.504, 22.541], [8.225, 9.355, 12.909], [7.36, 1.824, 14.192], [6.382, 0.103, 15.016], [9.781, 10.256, 14.103], [7.396, 7.442, 9.691], [5.639, 2.777, 12.231], [4.288, 5.709, 17.481], [8.425, 8.102, 18.463], [0.917, 6.754, 17.779], [8.746, 9.412, 15.875], [5.693, 8.142, 13.609], [0.517, 2.57, 12.721], [1.086, 0.643, 15.666]]}, "structure_after_r2SCAN": {"cell_angstrom": [10.5, 10.5, 28.0], "elements": "O Si O O O Si Si Si Si O O Si O O O O Si O O O O O O Si O Si O O O O O Si O O O O Si O O Si O O Si O Si Si O O O Si Si Si Si O Si Si O Si O O O Si Si O O O O O O O O O O Hf O O O Hf Hf Hf O O O Hf O O O O Hf Hf Hf Hf O Hf Hf O O O O O Hf Hf O O O Hf Hf Hf O O O O O O O Hf O O O O O O O Hf O O Hf Hf Hf O O Hf O O O O Hf O O O O O O Hf Ag O Ag O Ag O Be Be O Ag Ag O Ag", "tags": "1001110111111100000110001101011101111010101110000101000111010000011100012222111221212111111121221122212122212222111211122112121221112211221122121111111111111", "positions_angstrom": [[5.441, 0.44, 11.043], [4.524, 10.298, 5.689], [1.972, 4.996, 6.235], [3.106, 10.311, 9.715], [1.825, 3.721, 10.411], [4.677, 1.82, 11.407], [3.104, 3.962, 6.805], [9.857, 6.303, 11.88], [5.487, 9.34, 10.854], [1.327, 8.517, 9.944], [8.313, 6.393, 12.427], [1.76, 7.884, 13.283], [3.486, 1.515, 12.457], [7.502, 2.474, 9.711], [4.598, 0.019, 7.327], [3.506, 0.895, 5.026], [0.924, 6.164, 6.7], [7.426, 4.479, 6.082], [9.435, 8.549, 8.399], [10.259, 4.773, 11.642], [6.748, 8.594, 11.462], [1.912, 10.171, 6.63], [0.801, 6.593, 8.269], [9.848, 1.529, 6.033], [0.362, 7.122, 12.824], [7.048, 5.38, 12.214], [3.828, 8.836, 5.465], [8.554, 1.389, 11.926], [4.62, 3.964, 6.138], [10.085, 2.541, 10.169], [4.054, 8.595, 11.18], [0.13, 7.706, 9.238], [3.237, 8.404, 7.983], [7.431, 3.987, 17.068], [5.56, 6.037, 12.431], [3.801, 5.398, 10.663], [2.545, 9.188, 10.83], [7.57, 10.186, 7.282], [7.275, 4.284, 13.37], [2.565, 8.672, 6.509], [1.888, 9.235, 12.313], [9.697, 3.078, 6.44], [6.479, 2.883, 13.663], [3.446, 4.473, 13.099], [3.928, 5.736, 12.25], [2.15, 1.126, 5.909], [9.974, 0.565, 7.346], [9.91, 5.659, 6.316], [6.497, 2.114, 6.669], [3.292, 4.082, 9.85], [7.138, 0.727, 6.099], [8.742, 1.65, 10.394], [8.919, 4.444, 6.788], [8.658, 4.427, 8.406], [4.135, 9.626, 8.612], [7.35, 4.014, 9.3], [5.54, 9.11, 9.223], [0.494, 3.356, 11.258], [6.092, 4.233, 8.284], [2.996, 6.932, 12.773], [2.488, 2.455, 6.804], [8.942, 10.105, 8.164], [6.124, 3.7, 6.741], [1.508, 7.546, 6.026], [8.492, 1.073, 5.254], [7.162, 4.957, 10.616], [8.785, 0.208, 9.635], [9.747, 7.004, 10.397], [3.309, 4.565, 8.27], [6.03, 0.002, 5.153], [0.724, 1.404, 5.176], [4.221, 2.755, 10.134], [3.882, 2.68, 21.035], [5.632, 3.797, 21.317], [0.385, 5.207, 20.835], [5.625, 5.168, 22.786], [2.14, 2.628, 15.429], [7.386, 0.091, 18.686], [5.677, 2.737, 17.591], [7.385, 1.214, 22.426], [7.382, 10.457, 20.844], [0.551, 9.564, 16.951], [2.131, 10.418, 22.798], [3.396, 2.777, 14.009], [7.379, 7.931, 21.027], [5.737, 8.752, 15.458], [9.202, 9.207, 19.222], [5.259, 2.874, 14.746], [9.597, 1.564, 13.698], [3.798, 0.238, 18.726], [9.042, 2.742, 17.281], [2.369, 3.094, 17.491], [3.87, 5.208, 20.835], [0.439, 10.452, 18.759], [9.135, 3.796, 21.319], [9.128, 5.17, 22.786], [9.292, 1.194, 18.561], [5.878, 3.88, 19.197], [9.137, 10.418, 22.796], [5.632, 10.418, 22.799], [5.629, 9.048, 21.326], [5.402, 8.212, 17.28], [3.879, 10.456, 20.842], [2.13, 9.278, 19.16], [0.384, 2.681, 21.037], [3.875, 6.459, 22.42], [2.132, 3.798, 21.323], [0.301, 5.263, 18.716], [0.384, -0.042, 20.838], [0.378, 7.932, 21.03], [5.636, 2.361, 22.846], [2.124, 7.611, 22.85], [8.909, 6.57, 18.484], [1.996, 4.164, 19.161], [3.736, 9.494, 17.16], [3.883, 1.211, 22.426], [3.946, 1.718, 17.291], [7.551, 8.837, 17.473], [7.263, 1.409, 17.098], [2.135, 2.36, 22.853], [5.63, 7.608, 22.848], [9.085, 4.0, 19.14], [1.839, 8.148, 14.844], [7.377, 6.461, 22.415], [0.356, 3.84, 17.254], [7.375, 5.207, 20.831], [7.378, 5.222, 18.712], [9.13, 9.049, 21.322], [0.384, 1.21, 22.426], [9.768, 2.107, 15.564], [5.915, 6.291, 17.811], [2.116, 8.163, 16.896], [7.386, 2.682, 21.032], [9.125, 7.611, 22.847], [1.89, 1.367, 18.582], [5.668, 1.22, 19.002], [2.128, 9.049, 21.323], [3.878, 7.932, 21.036], [4.099, 4.219, 17.143], [3.763, 6.945, 16.908], [2.129, 5.169, 22.797], [9.133, 2.361, 22.853], [5.578, 9.246, 19.081], [0.378, 6.463, 22.42], [8.363, 9.339, 12.794], [7.547, 1.827, 14.171], [6.616, 0.083, 14.987], [9.984, 10.191, 13.939], [7.41, 7.34, 9.62], [5.779, 2.706, 12.199], [4.49, 5.676, 17.364], [8.636, 8.061, 18.341], [1.102, 6.752, 17.744], [8.979, 9.277, 15.741], [5.949, 8.141, 13.545], [0.632, 2.54, 12.643], [1.325, 0.599, 15.557]]}, "run_times": ["melt and quench of 2 cells with the learned potential PET-MAD, 64 runs (157 atoms): 2,013 to 5,368 s each on 4 vCPUs (AMD EPYC, Intel Xeon).", "r²SCAN relaxation, 124 runs (157 atoms): 107 to 749 s each on 16 vCPUs (AMD EPYC, Intel Xeon).", "HSE06 single point, 4 runs (157 atoms): 592 to 692 s each on 16 vCPUs (AMD EPYC)."]}